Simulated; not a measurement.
{"formula": "La2PtAg3", "space_group": "Pmm2", "property": "electric field gradients and quadrupole couplings", "method": {"name": "r²SCAN", "program": "dft", "known_error": "These runs use's own PAW data, which differ from the ground state's."}, "notes": ["The gradients are for atoms at rest. Vzz is the tensor's principal value of largest size. A coupling is the size of eQVzz/h, for the isotope's tabulated quadrupole moment Q (Stone, IAEA, INDC(NDS)-0833, 2021). A site's number counts its element's sites in the structure's order.", "Spin–orbit coupling is left out, which can move the gradients at and beside Pt. In our tests it moved some heavy elements' by next to nothing, and Bi's in Bi₂Se₃ by over half.", "We haven't compared a gradient at Pt with measurement, so the known error doesn't cover it."], "caution": "Some of these results are doubtful; see the notes after them.", "structure": {"cell": {"a": 3.755, "b": 4.796, "c": 8.092}, "sites": [["La", "1a", 0, 0, 0], ["La", "1b", 0, 0.5, 0.4467], ["Pt", "1c", 0.5, 0, 0.2983], ["Ag", "1c", 0.5, 0, 0.6384], ["Ag", "1d", 0.5, 0.5, 0.1293], ["Ag", "1d", 0.5, 0.5, 0.7951]], "relaxed_in": "r²SCAN", "starting_structure": "a calculated one from the Alexandria database"}, "values": {"sites": {"La1": {"Vzz_1e21_V_per_m2": 3.66, "asymmetry": 0.86, "isotope": "139La", "quadrupole_coupling_size_MHz": 18.3, "highest_NQR_line_MHz": 3.6}, "La2": {"Vzz_1e21_V_per_m2": -3.94, "asymmetry": 0.62, "isotope": "139La", "quadrupole_coupling_size_MHz": 19.6, "highest_NQR_line_MHz": 4.04}, "Pt": {"Vzz_1e21_V_per_m2": 27.3, "asymmetry": 0.62, "Vzz_axis": "along a"}, "Ag1": {"Vzz_1e21_V_per_m2": 9.87, "asymmetry": 0.07}, "Ag2": {"Vzz_1e21_V_per_m2": 13.4, "asymmetry": 0.46}, "Ag3": {"Vzz_1e21_V_per_m2": 8.89, "asymmetry": 0.13}}}, "ground_state": {"method": "r²SCAN", "program": "dft", "energy_above_hull_meV_per_atom": 70, "magnetic_order": "none"}, "notes_on_the_results": {"notes": ["By Löwdin's projections in the DFT code, Pt's d orbitals hold 9.10 electrons, and dxy + dx²−y² − (dxz + dyz)/2 − dz² is −0.03, with z along the axis of Vzz. These counts move charge from anions to cations, so they compare only between sites with like neighbours, and to about 0.03 electron. A positive imbalance makes Vzz more positive, but uneven p orbitals, which aren't counted, often outweigh it.", "The gradient at Pt is what is left of large parts that cancel.", "At La1, La2, Ag1, Ag2 and Ag3, a coarser mesh of k-points may change the gradient by up to a quarter, or by 0.04 × 10²¹ V/m² where it is small.", "Where the asymmetry is near 1, Vzz's sign and axis say little."]}, "run_times": {"this_property": ["r²SCAN single point with electric field gradients (6 atoms, 2,688 k-points): 3.0 min on 4 vCPUs (Intel Xeon).", "r²SCAN single point with electric field gradients on a coarser k-mesh as a check (6 atoms, 1,296 k-points): 2.2 min on 4 vCPUs (Intel Xeon).", "r²SCAN single point (6 atoms, 594 k-points): 60 s on 4 vCPUs (Intel Xeon).", "Together these used 25 vCPU-minutes."]}}